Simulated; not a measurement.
{"formula": "GdCrO3", "space_group": "Pnma", "property": "altermagnetism and spin splitting", "method": {"name": "r²SCAN+U (U = 1 eV on Cr)", "program": "dft", "known_error": "Its classing of a given order agreed with a second analysis for all 137 antiferromagnets in our tests, and r²SCAN overstated the largest splitting by 40% in the one metal that we set against photoemission (Yang et al., arXiv:2405.12575)."}, "notes": ["These values belong to the calculated collinear order, which may well not be the real one, and another order would have others.", "A mean splitting is over a k-mesh with points where symmetry allows no splitting, which in our tests made it typically 5% too low, and can hide most of a small one.", "The remaining notes are on the crystal's structure and ground state.", "In our tests on oxides, the gap in r²SCAN with a U missed measured ones by 0.5 eV on average, and was about as often too wide as too narrow.", "r²SCAN+U can choose the wrong magnetic order, or give one to a crystal that really has none."], "caution": "The crystal's structure or ground state is in some doubt; see the notes after the results.", "values": {"is_altermagnet": true, "largest_spin_moment_within_a_sphere_μB": 6.85, "wave_type": "d", "mean_splitting_in_the_top_1_eV_of_filled_states_eV": 0.019, "mean_splitting_in_the_bottom_1_eV_of_empty_states_eV": 0.007, "largest_splitting_in_those_filled_states_eV": 0.099, "is_clearly_below_other_sorts_of_order": false, "best_other_order_less_best_altermagnet_meV_per_magnetic_atom": 0.4}, "structure": {"cell": {"a": 5.536, "b": 7.611, "c": 5.311}, "sites": [["Gd", "4c", 0.0607, 0.25, 0.4848], ["Cr", "4a", 0, 0, 0], ["O", "4c", 0.4705, 0.25, 0.597], ["O", "8d", 0.2019, 0.5503, 0.6986]], "relaxed_in": "r²SCAN+U (U = 1 eV on Cr)", "starting_structure": "a measured one from the Crystallography Open Database"}, "ground_state": {"method": "r²SCAN+U", "program": "dft", "energy_above_hull_meV_per_atom": 0, "magnetic_order": "antiferromagnetic", "kind_of_order_is_decided_in_this_method": false}, "notes_on_the_results": {"notes": ["In the calculated order, Cr spins are opposed in all of the Cr–Cr pairs at 3.81 Å and in all at 3.84 Å. In the calculated order, Gd spins are opposed in all of the Gd–Gd pairs at 3.73 Å and in all at 3.87 Å. The real crystal's pattern can be another.", "It is an altermagnet, of d-wave type. No translation or inversion takes one spin's atoms to the other's, but a twofold screw rotation does. So the two spins' bands are split, with a sign that changes across two surfaces through Γ. Of the orders that were searched, the best that isn't an altermagnet lies within 0.5 meV per Gd or Cr atom of it, which is too close to rank. An order that alternates from cell to cell is no altermagnet. For each of the 7 distinct ways to double the cell, the one that is most like this order was also run, with no atom moved from this order's own relaxed structure. The lowest of those, which alternates across the (101) planes, lies 5.6 meV per Gd or Cr atom higher. The energy that is given for the best other order counts the lowest of the doubled cells too.", "The splittings leave out spin–orbit coupling, and are between each band and the same band of the other spin at its k-point. The largest splitting found in the top 1 eV of the filled states is 0.099 eV, between −0.34 and −0.24 eV from the valence top, at a point near k = (0, 0.25, 0.17). Bands are paired in order of energy, which understates a splitting where they cross. Here k is in the reciprocal axes of the conventional cell.", "The remaining notes are on the crystal's structure and ground state.", "The magnetic order is undecided, since the lowest states are too close to rank with confidence."]}, "run_times": {"this_property": ["r²SCAN+U single point, 8 runs (spin-polarised): from 27 s (20 atoms, 128 k-points) to 63 s (40 atoms, 64 k-points) on 16 vCPUs (AMD EPYC), summing to 6.5 min."]}}